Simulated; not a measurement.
{"formula": "AlF3", "space_group": "P4/nmm", "property": "point defect", "of": {"defect": "Cl on F's site", "site": ["F", "8j", 0.1212, 0.1212, 0.0909]}, "method": {"name": "HSE06 supercell at one k-point, with the atoms held where r²SCAN left them after a search in PBEsol, and corrected for its size", "program": "VASP 6.6.1, with our DFT code for the band gap and the permittivities, and pydefect 0.10.1 for the correction", "known_error": "This sort of defect wasn't checked systematically, but donors' levels deeper than 0.1 eV were 0.3 eV from measured ones on average, and anion vacancies' 0.5 eV."}, "notes": ["An electron that might trap itself beside it wasn't sought. Only the nearest neighbours are listed, so longer bonds may be left out.", "The remaining notes are on the crystal's structure and ground state.", "A real form can lie above another if it is made at high pressure or temperature. DFT can also misrank two forms, as r²SCAN puts rutile above anatase, and hcp Co above bcc.", "The gap of a halide in r²SCAN is typically 25 to 35% too narrow, by our tests."], "caution": "Some of these results are doubtful; see the notes after them.", "structure": {"origin_choice": 2, "cell": {"a": 10.2, "c": 7.188}, "sites": [["Al", "2c", 0.25, 0.25, 0.0907], ["Al", "2c", 0.25, 0.25, 0.5876], ["Al", "4d", 0, 0, 0], ["Al", "8i", 0.25, 0.5864, 0.6715], ["F", "2c", 0.25, 0.25, 0.3378], ["F", "2c", 0.25, 0.25, 0.8412], ["F", "4f", 0.75, 0.25, 0.2448], ["F", "8h", 0.1267, 0.8733, 0.5], ["F", "8i", 0.25, 0.0764, 0.5887], ["F", "8j", 0.1212, 0.1212, 0.0909], ["F", "16k", 0.0516, 0.6225, 0.1629]], "relaxed_in": "r²SCAN", "starting_structure": "a measured one from the Crystallography Open Database"}, "values": {"host_band_gap_eV": 10.03, "stable_charges": [2, 1, 0], "transition_levels": [{"charges": "+2/+1", "above_valence_band_eV": 0.36, "below_conduction_band_eV": 9.66}, {"charges": "+1/0", "above_valence_band_eV": 1.76, "below_conduction_band_eV": 8.27}]}, "ground_state": {"method": "r²SCAN", "program": "our DFT code", "energy_above_hull_meV_per_atom": 23, "magnetic_order": "none"}, "notes_on_the_results": {"notes": ["Charges from +2 to −2 were calculated, in a supercell of 128 atoms whose images lie 12.5 Å apart. There, at one mean-value k-point, away from Γ, VASP relaxed 18 defect structures with PBEsol, and then, with r²SCAN, the best at each charge that the defect held. A relaxation stops, often at its first step in the second functional, once it is predicted to gain under 4 meV more in the first or 8 meV in the second, and that gain is counted. One that runs out of steps may have up to 50 meV left. The size correction (after Kumagai and Oba) uses a static permittivity of 4.4 to 4.8 by axis. Of three sites it is on the one that is lowest at a charge of 0, by 0.39 and 1.55 eV in PBEsol. Its other charges were started only there, and on another site its levels may differ. Of the seven sites that F has, only three were calculated.", "VASP then ran HSE06 on three of the defect's structures and on the perfect cell, with the atoms held. Those are the states that were stable in r²SCAN or might become so, and the hybrid hasn't tested any other charge. The valence-band top is the perfect cell's highest level, moved by r²SCAN's step from its k-point to the true top, and the gap of 10.0 eV is HSE06's by our DFT code.", "As the Fermi level rises through the gap, the defect's charge goes from +2 to +1, then 0. (+2/+1) lies 0.36 eV above the valence-band top and 9.66 eV below the conduction-band bottom. (+1/0) lies 1.76 eV above the valence-band top and 8.27 eV below the conduction-band bottom. No negative state was found to be stable in the gap.", "Counting from the valence-band top, the study from r²SCAN's energies, in the same gap, has (+2/+1) at 0.21 eV; (+1/0) at 1.85 eV.", "At a charge of 0, it has 2 Al at 2.27 Å and 1 F at 2.70 Å, where F had 2 Al at 1.86 Å and 1 F at 2.57 Å, and lies 0.7 Å off the site. At a charge of +1, with one unpaired electron and 87% of the atoms' spin on one Cl, it has 2 Al at 2.46 Å and 7 F at 2.65 to 2.98 Å, where F had 2 Al at 1.86 Å and 7 F at 2.54 to 2.64 Å, and lies 0.8 Å off the site. At a charge of +2, it has 2 F at 1.87 to 1.99 Å, where F had 2 Al at 1.86 Å (of which 2 Al are now 2.45 to 2.68 Å away), and lies 0.9 Å off the site, and one F atom has moved 0.8 Å towards the defect's site.", "At a charge of +2, HSE06 leaves a force of 0.7 eV/Å, net of any in the perfect cell, on an atom, so that state might gain up to some tenths of an eV by relaxing.", "In the study in r²SCAN, the last hole at a charge of +2 and +1 is bound hardly more deeply, if at all, than one that traps itself in the perfect crystal, which gains 1.93 eV with its self-interaction avoided. So it may belong or pass to the host, and those charges may not be stable. HSE06 often makes so wide a gap too narrow, by a few tenths of an eV or, in the widest, by over 2 eV, so levels may lie further from one edge or both than is given, and one just inside the true gap may be missed.", "The remaining notes are on the crystal's structure and ground state.", "The crystal lies 23 meV per atom above another structure of this formula, a measured one (COD 1000467) in space group R-3c."]}, "run_times": {"this_property": ["Our DFT code, r²SCAN single point (64 atoms, 16 k-points): 34 s on 4 vCPUs (AMD EPYC).", "Our DFT code, HSE06 single point (64 atoms, 8 k-points): 1.8 min on 32 vCPUs (AMD EPYC).", "Our DFT code, r²SCAN single point with band energies (64 atoms, 36 k-points, bands at 4 k-points): 17 s on 16 vCPUs (AMD EPYC).", "Our DFT code, r²SCAN DFPT Γ-point phonons, permittivity and Born charges with their ground state (64 atoms, 16 k-points, further k-points of its own for the field's response): 3.8 min on 16 vCPUs (AMD EPYC).", "pydefect, finite-size charge corrections, 17 runs: 2 to 3 s each on 4 vCPUs (AMD EPYC), summing to 37 s.", "Its runs, timed or not, include those on the perfect crystal, and the semilocal search for the defect's structures."]}}